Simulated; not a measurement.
{"formula": "CaYRhAg", "space_group": "P4mm", "property": "plasma frequency and Fermi velocity", "method": {"name": "r²SCAN", "program": "The DFT code and BoltzTraP2 26.3.1", "known_error": "In our tests on 28 metals, its plasma frequencies missed the measured ones by 13% in the median and were mostly too high, most of all in the magnets Fe and FeSn, at 1.7 and 2.6 times the measured."}, "notes": ["BoltzTraP2 interpolated the bands from 525 irreducible k-points. The sums over the Fermi surface are at 300 K, without spin–orbit coupling. The plasma frequency is Drude's, unscreened. All electrons are taken to have one mean free path λ, which isn't calculated. Correlations that make electrons heavier are left out."], "structure": {"cell": {"a": 3.482, "c": 7.322}, "sites": [["Ca", "1a", 0, 0, 0], ["Y", "1a", 0, 0, 0.457], ["Rh", "1b", 0.5, 0.5, 0.2554], ["Ag", "1b", 0.5, 0.5, 0.7206]], "relaxed_in": "r²SCAN", "starting_structure": "a calculated one from the Alexandria database"}, "values": {"plasma_frequency_eV": 4.97, "rms_fermi_velocity_1e5_m_per_s": 5.74, "resistivity_times_mean_free_path_1e-16_ohm_m2": 12.6, "lowest_plasma_frequency_eV": 4.72, "highest_plasma_frequency_eV": 5.43, "resistivity_times_mean_free_path_along_best_axis_1e-16_ohm_m2": 12.1, "resistivity_times_mean_free_path_along_worst_axis_1e-16_ohm_m2": 12.8}, "ground_state": {"method": "r²SCAN", "program": "dft", "energy_above_hull_meV_per_atom": 94, "magnetic_order": "none"}, "notes_on_the_results": {"notes": ["The plasma frequency is 4.72 eV in the ab plane and 5.43 along c, with a root mean square of 4.97. On their own k-mesh, these sums have 0.64 states per eV and atom at the Fermi level.", "The resistivity times λ is 12.8 × 10⁻¹⁶ Ω m² in the ab plane and 12.1 along c, with a harmonic mean of 12.6."]}, "run_times": {"this_property": ["r²SCAN single point with band energies, 5 runs (4 atoms, 486 k-points): from 15 s (bands at 92 k-points) to 43 s (bands at 320 k-points) on 4 vCPUs (Intel Xeon), summing to 2.8 min.", "BoltzTraP2, band interpolation and Boltzmann transport, 3 runs (4 atoms, 4 bands): from 14 s (525 irreducible k-points) to 19 s (92 irreducible k-points) on 4 vCPUs (AMD EPYC), summing to 51 s.", "Together these used 15 vCPU-minutes."]}}